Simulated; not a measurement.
{"formula": "ScPd4Sn", "space_group": "C2/m", "property": "optical response and colour of a metal", "method": {"name": "r²SCAN", "program": "dft", "known_error": "In our tests on 21 metals, its reflectance near 633 nm missed the measured one by 4 percentage points in the median, but by 19 to 28 in copper, TiN and AuAl₂, and in an earlier test by 38 in VN."}, "notes": ["The spectrum is that of independent particles, without local fields or spin–orbit coupling. The free electrons' damping isn't calculated, but taken as 0.1 eV. The transitions between bands are smeared by 0.1 eV, and their lifetimes, which would smooth peaks and dips, are left out.", "A reflectance is a flat surface's at normal incidence, and the colour is that of its mirror reflection in daylight. They and ε are means over polarisations. The film is free-standing and has that mean ε, and the sunlight is AM1.5G. The sphere is far smaller than the wavelength, and a value for a range is a mean over photon energy. The dip is the lowest clear local minimum from 390 to 750 nm, and its place is only rough.", "The lowest plasmon is taken as the first energy at which ε₁ rises through zero with an ε₂ under 2, or under 5 if that zero is sharp."], "structure": {"cell": {"a": 4.69, "b": 8.999, "c": 4.735, "beta": 97.8}, "sites": [["Sc", "2a", 0, 0, 0], ["Pd", "4g", 0, 0.3385, 0], ["Pd", "4h", 0, 0.1622, 0.5], ["Sn", "2d", 0, 0.5, 0.5]], "relaxed_in": "r²SCAN", "starting_structure": "a calculated one from the Alexandria database"}, "values": {"unscreened_plasma_energy_of_free_electrons_eV": 4.95, "least_unscreened_plasma_energy_over_polarisations_eV": 4.41, "polarisation_of_plasmon_and_onset": "in the direction in which the crystal conducts best", "lowest_plasmon_eV": null, "interband_onset_eV": null, "reflectance_percent": {"450 nm": 46, "550 nm": 45, "633 nm": 48, "650 nm": 49}, "permittivity_at_633_nm": {"ε1": 0.1, "ε2": 14}, "dip_in_reflectance": {"wavelength_nm": 500, "reflectance_percent": 42}, "interband_ε2": {"0.5 eV": 51, "0.75 eV": 35, "1 eV": 27, "1.25 eV": 19, "1.5 eV": 15, "2 eV": 14, "3 eV": 15, "5 eV": 7.0}, "colour_CIELAB": {"L*": 73, "a*": 4, "b*": -1, "C*": 4}, "sunlight_absorbed_by_an_opaque_piece_percent": 43, "daylight_through_a_10_nm_film_percent": 33, "width_of_hyperbolic_range_eV": 0.0, "absorption_of_a_small_sphere_in_water_um2_per_um3": {"400 to 700 nm": 16, "700 to 1350 nm": 7.0}, "mean_interband_ε2_from_800_to_2500_nm": 28}, "ground_state": {"method": "r²SCAN", "program": "dft", "energy_above_hull_meV_per_atom": 49, "magnetic_order": "none"}, "notes_on_the_results": {"notes": ["The free electrons' plasma energy is 4.95 eV (5.6 at 23° from c, 4.8 at 31° from a and 4.4 along b). The plasmon is given for light polarised in the direction in which the crystal conducts best. That polarisation's ε₁ first rises through zero at 1.81 eV, but with an ε₂ of 13 that is too damped to count as a plasmon. That polarisation has no plasmon up to 24 eV.", "Up to 8 eV, the mean ε₂ of the transitions between bands has a local peak of 16 at 2.8 eV. For light polarised in the direction in which the crystal conducts best, the ε₂ of the transitions between bands is already over 1 at 0.3 eV, the lowest energy that is looked at, so no onset is given.", "At 633 nm, by axis, ε is −2.3 + 12i at 46° from c, 1.3 + 13i at 39° from a and 1.4 + 17i along b. Depending on the polarisation, the reflectance runs from 46 to 50%, a contrast of 4 points.", "The absorption of a small sphere of it in water has no strong, clear peak between 0.5 and 5 eV, but rises to 73 μm² per μm³ by 5 eV. The sphere's plasmon needs ε₁ near −3.5 and a small ε₂.", "From 2.89 eV to 3.86 eV, ε₁ is negative for one polarisation and positive for another, and that is the widest of several such stretches. But to count as hyperbolic it has to be larger in size than ε₂ in both, and no such range is 0.05 eV wide. Within that stretch it comes nearest at 3.60 eV, where ε is −2.1 + 13i along b and 2.9 + 11i nearly perpendicular to the bc plane."]}, "run_times": {"this_property": ["r²SCAN single point with independent-particle optics (6 atoms, 672 k-points, 336-point k-mesh for the optics, 106 bands, k·p interpolation between the k-points): 91 s on 4 vCPUs (AMD EPYC)."]}}